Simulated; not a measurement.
{"formula": "CdMnAl4Se8", "space_group": "P-4", "property": "electric field gradients and quadrupole couplings", "method": {"name": "r²SCAN+rVV10", "program": "dft", "known_error": "In our tests on 74 crystals, none a known magnet or with a U, 83 quadrupole couplings lay typically 10% from the measured ones, but small ones can be far off, and in four salts with nearly degenerate d orbitals Fe's Mössbauer splittings were mostly 1.6 to 3 times too large."}, "notes": ["The gradients are for atoms at rest. Vzz is the tensor's principal value of largest size. A coupling is the size of eQVzz/h, for the isotope's tabulated quadrupole moment Q (Stone, IAEA, INDC(NDS)-0833, 2021). A site's number counts its element's sites in the structure's order.", "The gradients are those of the magnetic state, whose order, uneven filling of the orbitals or slight distortion can give a site a gradient or an asymmetry that the structure's symmetry forbids. Where it makes a site's atoms differ, the largest is given. An NQR line leaves out the hyperfine field of that order, which would split it.", "The remaining notes are on the crystal's structure and ground state.", "Without a U, the gap in r²SCAN+rVV10 of a compound with moments on an open d shell can be several times too narrow.", "r²SCAN+rVV10 can choose the wrong magnetic order, or give one to a crystal that really has none."], "structure": {"cell": {"a": 5.725, "c": 10.726}, "sites": [["Cd", "1a", 0, 0, 0], ["Mn", "1d", 0.5, 0.5, 0.5], ["Al", "1b", 0, 0, 0.5], ["Al", "1c", 0.5, 0.5, 0], ["Al", "2g", 0, 0.5, 0.2517], ["Se", "4h", 0.2357, 0.2411, 0.6323], ["Se", "4h", 0.2632, 0.7269, 0.861]], "relaxed_in": "r²SCAN+rVV10", "starting_structure": "a calculated one, made by putting other elements into a structure from the Materials Project or the Crystallography Open Database and relaxing it with the learned potential PET-OMat"}, "values": {"sites": {"Cd": {"Vzz_1e21_V_per_m2": 2.25, "asymmetry": 0.0}, "Mn": {"Vzz_1e21_V_per_m2": 1.82, "asymmetry": 0.0, "isotope": "55Mn", "quadrupole_coupling_size_MHz": 14.5, "highest_NQR_line_MHz": 4.36}, "Al1": {"Vzz_1e21_V_per_m2": -0.037, "asymmetry": 0.07, "Vzz_axis": "along c", "isotope": "27Al", "quadrupole_coupling_size_MHz": 0.132, "highest_NQR_line_MHz": 0.039}, "Al2": {"Vzz_1e21_V_per_m2": -0.52, "asymmetry": 0.0, "Vzz_axis": "along c", "isotope": "27Al", "quadrupole_coupling_size_MHz": 1.84, "highest_NQR_line_MHz": 0.551}, "Al3": {"Vzz_1e21_V_per_m2": 0.36, "asymmetry": 0.67, "Vzz_axis": "along c", "isotope": "27Al", "quadrupole_coupling_size_MHz": 1.29, "highest_NQR_line_MHz": 0.359}, "Se1": {"Vzz_1e21_V_per_m2": -14.0, "asymmetry": 0.61}, "Se2": {"Vzz_1e21_V_per_m2": -12.8, "asymmetry": 0.49}}}, "ground_state": {"method": "r²SCAN+rVV10", "program": "dft", "energy_above_hull_meV_per_atom": 0, "magnetic_order": "antiferromagnetic"}, "notes_on_the_results": {"notes": ["By Löwdin's projections, Al1's p orbital along the axis of Vzz holds 0.54 electrons, and the two across it 0.56 each on average; Al2's p orbital along the axis of Vzz holds 0.56 electrons, and the two across it 0.56 each on average; Al3's p orbital along the axis of Vzz holds 0.57 electrons, and the two across it 0.56 each on average. These counts move charge from anions to cations, so they compare only between sites with like neighbours, and to about 0.03 electron. In our tests an imbalance of under 0.2 electron followed the gradient poorly."]}, "run_times": {"this_property": ["r²SCAN+rVV10 single point with electric field gradients (28 atoms, 64 k-points, spin-polarised): 2.9 min on 16 vCPUs (Intel Xeon).", "r²SCAN+rVV10 single point (28 atoms, 64 k-points, spin-polarised): 2.2 min on 16 vCPUs (Intel Xeon).", "Together these used 82 vCPU-minutes."]}}